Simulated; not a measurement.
{"formula": "Cs2PuI2Cl4", "space_group": "I4/mmm", "property": "effective masses", "method": {"name": "r²SCAN+rVV10 without spin–orbit coupling or phonons, as the bare bands' conductivity masses, averaged over each edge's carriers at 300 K", "program": "The DFT code and BoltzTraP2 26.3.1"}, "notes": ["A carrier's mass is the harmonic mean over directions.", "The distance to the next band is the least at one k-point, among the states within 0.1 eV of the edge.", "The moments are held in their order, which a real crystal may have lost at 300 K. Another order, even of nearly the same energy, can halve or double a heavy mass.", "Values are capped at 50 mₑ. A heavier mass is only rough, and the interpolation's noise can make it far too light.", "In reality an actinide's 5f bands are much changed by spin–orbit coupling and by correlation, which are left out, so the figures for any edge that is made of them are only a rough guide.", "The remaining notes are on the crystal's structure and ground state.", "A partly filled 5f shell has several states in r²SCAN, and a calculation can end in one that is up to 0.1 eV per atom above the lowest, with another gap and another ranking of the magnetic orders.", "r²SCAN puts the filled 5f levels of plutonium too high and the empty ones too low, so the real gap may be much wider than r²SCAN's, as it was by 1.5 to 2 eV in our tests of three dioxides.", "With spin–orbit coupling a gap in r²SCAN+rVV10 is usually too narrow, so it needn't be nearer the real one than the gap without.", "r²SCAN+rVV10 can choose the wrong magnetic order, or give one to a crystal that really has none."], "caution": "Some of these results are doubtful; see the notes after them.", "values": {"electron_mass_mₑ": 5.8, "electron_masses_by_direction_mₑ": {"in the ab plane": "over 50", "along c": 2.0}, "electron_density_of_states_mass_mₑ": 7.2, "effective_density_of_conduction_states_at_300_K_per_cm3": 4.9e+20, "distance_to_the_next_conduction_band_of_its_spin_eV": 0.11, "hole_mass_mₑ": "over 50", "hole_masses_by_direction_mₑ": {"in the ab plane": "over 50", "along c": "over 50"}, "hole_density_of_states_mass_mₑ": 24, "effective_density_of_valence_states_at_300_K_per_cm3": 2.9e+21, "distance_to_the_next_valence_band_of_its_spin_eV": 0.39}, "structure": {"cell": {"a": 7.913, "c": 10.557}, "sites": [["Cs", "4d", 0, 0.5, 0.25], ["Pu", "2a", 0, 0, 0], ["I", "4e", 0, 0, 0.2817], ["Cl", "8h", 0.2312, 0.2312, 0]], "relaxed_in": "r²SCAN+rVV10", "starting_structure": "a calculated one from the Alexandria database"}, "ground_state": {"method": "r²SCAN+rVV10", "program": "dft", "energy_above_hull_meV_per_atom": 45, "magnetic_order": "antiferromagnetic"}, "notes_on_the_results": {"notes": ["Electrons: 69 mₑ in the ab plane and 2.04 along c, with a harmonic mean of 5.78. Their density-of-states mass, with all bands and valleys, is 7.24 mₑ. At the edge's own wavevector, the next band of its spin lies 0.27 eV higher. Among the states within 0.1 eV of the edge, that vertical distance falls to about 0.11 eV.", "Holes: 20000 mₑ in the ab plane and over 100000 along c, with a harmonic mean of 30000. Their density-of-states mass, with all bands and valleys, is 23.7 mₑ. At the edge's own wavevector, the next band of its spin lies 0.44 eV lower. Among the states within 0.1 eV of the edge, that vertical distance falls to about 0.39 eV.", "HSE06 puts a band edge in another valley, so the masses may differ from these.", "The gap of these bands, 0.75 eV, is well under HSE06's, 1.97, so their edges may be other states than the real ones, or have other shapes.", "The magnetic cell is twice as large as the crystal's primitive cell. That folds the bands, so the next band can be the same one, brought from another wavevector.", "The remaining notes are on the crystal's structure and ground state.", "The ground state's moments on plutonium are the spins alone, without the orbital moments that spin–orbit coupling brings. The real moments on plutonium, and their order, may be quite different, or they may vanish."], "on_the_method": {"known_error": "We have no test on magnets or on bands as narrow as its electrons' and holes', whose masses depend strongly on the functional, and whose real carriers often hop as small polarons."}}, "run_times": {"this_property": ["r²SCAN+rVV10 single point with band energies, 6 runs (18 atoms, 64 k-points, spin-polarised): from 52 s (bands at 18 k-points) to 3.8 min (bands at 320 k-points) on 16 vCPUs (Intel Xeon), summing to 12 min.", "BoltzTraP2, band interpolation and Boltzmann transport (18 atoms, 16 bands, 135 irreducible k-points): 3 s on 4 vCPUs (AMD EPYC).", "Together these used 3.1 vCPU-hours."]}}